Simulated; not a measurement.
{"formula": "PtZnSn", "space_group": "Pnma", "property": "relaxed structure and formation energy", "method": {"name": "r²SCAN", "program": "our DFT code", "known_error": "On alloys and other crystals with few anions or none in our tests, it missed measured formation enthalpies by 0.05 eV per atom and volumes by 1.5% on average. Its competing phases and elements may have used any of our builds. Put on one zero, their energies agreed within 0.13 meV per atom in nine of ten, but about one magnetic run in fifty ended in another state."}, "notes": ["A learned potential took the relaxation's first steps, and DFT finished it. No distortion of lower symmetry was looked for, except any that an order of spins or orbitals brings, so the crystal may be unstable against one.", "The values with spin–orbit coupling rest on a further run, with no atom moved. All the others leave it out. In our tests on six compounds, our DFT code and VASP differed by 0.01 eV per atom on average in the coupling's effect on the formation energy.", "The hull is built from a list of measured and predicted phases of these elements, in the same method. Most of those were relaxed by a learned potential and then loosely by DFT, which in a few left the potential's cell as it was.", "In our tests the cohesive energies of 22 transition metals missed by 0.4 eV per atom on average, and a compound carries its elements' errors in proportion.", "The states at the Fermi level are averaged over about 0.1 eV.", "The formation energy is relative to fcc Pt, hcp Zn and grey Sn.", "r²SCAN puts grey tin, the reference for Sn, about 0.1 eV per atom too far below white tin, the metal (against the real difference in Mehl et al., arXiv:2010.07168). So a metal's formation energy can be about 0.1 eV too high for each Sn atom, as our fit to measured intermetallics also finds, with a wide scatter. That changes its energy above the hull only where elemental Sn is a competing phase."], "caution": "Some of these results are doubtful; see the notes after them.", "values": {"formation_energy_eV_per_atom": -0.474, "energy_above_hull_meV_per_atom": 27, "cohesive_energy_eV_per_atom": 3.94, "band_gap_eV": 0.0, "states_at_fermi_level_per_eV_per_atom": 0.37, "unenhanced_sommerfeld_coefficient_mJ_per_K2_per_mol_of_atoms": 0.87, "density_g_per_cm3": 10.66, "volume_Å3_per_atom": 19.69, "magnetic_order": "none", "formation_energy_with_spin_orbit_eV_per_atom": -0.457, "band_gap_with_spin_orbit_eV": 0.0, "states_at_fermi_level_with_spin_orbit_per_eV_per_atom": 0.37, "dimensions_of_bonding": 3, "is_polar": false, "nearest_neighbours_Å": {"Pt–Zn": 2.58, "Pt–Sn": 2.64}, "neighbours": {"Pt": "4 Zn (1 at 2.58, 2 at 2.65 and 1 at 2.82 Å) and 4 Sn (1 at 2.64, 2 at 2.69 and 1 at 2.72 Å)", "Zn": "4 Pt (1 at 2.58, 2 at 2.65 and 1 at 2.82 Å), 2 Zn at 2.99 Å and 4 Sn (1 at 3.01, 1 at 3.10 and 2 at 3.11 Å)", "Sn": "4 Pt (1 at 2.64, 2 at 2.69 and 1 at 2.72 Å), 4 Zn (1 at 3.01, 1 at 3.10 and 2 at 3.11 Å) and 2 Sn at 3.25 Å"}, "lowest_mixture_of_other_formulas": [{"formula": "Pt2Zn3Sn2", "space_group": "P6_3/mmc", "share_of_atoms": 0.778, "formation_energy_eV_per_atom": -0.471, "structure_is_from": "the Materials Project"}, {"formula": "PtSn", "space_group": "P6_3/mmc", "share_of_atoms": 0.222, "formation_energy_eV_per_atom": -0.607, "structure_is_from": "the Materials Project"}], "energy_above_that_mixture_meV_per_atom": 27}, "structure": {"cell": {"a": 8.795, "b": 4.407, "c": 6.095}, "sites": [["Pt", "4c", 0.1192, 0.25, 0.2516], ["Zn", "4c", 0.3854, 0.25, 0.9936], ["Sn", "4c", 0.3644, 0.25, 0.5007]], "relaxed_in": "r²SCAN", "before_relaxation": {"source": "a calculated one from the Alexandria database", "space_group": "Pnma", "cell": {"a": 8.82, "b": 4.402, "c": 6.284}, "sites": [["Pt", "4c", 0.1194, 0.25, 0.2492], ["Zn", "4c", 0.3882, 0.25, 0.9913], ["Sn", "4c", 0.3626, 0.25, 0.4995]]}}, "notes_on_the_results": {"notes": ["Another structure of this formula, one from OQMD in space group F-43m, lies 19 meV per atom below the crystal. That structure has a formation energy of −0.493 eV per atom and 19.6 Å³ per atom, and is listed with 3 atoms in its primitive cell. On its own mesh of k-points, that structure's gap is zero in r²SCAN.", "No lower state came from starting with parallel spins."]}, "run_times": {"relaxation_and_ground_state": ["The learned potential PET-MAD, first guess at the structure, which DFT may not use (12 atoms): 10 s on 4 vCPUs (AMD EPYC).", "Our DFT code, r²SCAN single point, 5 runs (12 atoms): from 19 s (140 k-points, light settings) to 43 s (360 k-points) on 4 vCPUs (Intel Xeon), summing to 2.1 min.", "Our DFT code, r²SCAN relaxation, 2 runs (12 atoms): 9 s (168 k-points, 7 steps) and 12 s (360 k-points, 5 steps) on 16 vCPUs (AMD EPYC).", "Our DFT code, r²SCAN single point with band energies (12 atoms, 210 k-points, bands at 192 k-points): 13 s on 16 vCPUs (Intel Xeon).", "Our DFT code, r²SCAN single point with density of states (12 atoms, 108 k-points, 864-point k-mesh for the density of states): 15 s on 16 vCPUs (Intel Xeon).", "Our DFT code, r²SCAN+SOC single point with density of states (12 atoms, 108 k-points, 864-point k-mesh for the density of states): 47 s on 16 vCPUs (Intel Xeon).", "Together these used 35 vCPU-minutes."]}}